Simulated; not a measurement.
{"formula": "GdCu2Sn2", "space_group": "P4/nmm", "property": "Bader charges", "method": {"name": "r²SCAN, with Bader's analysis of the density", "program": "our DFT code", "known_error": "In our tests on over 100 crystals, our DFT code's and VASP's mean charges of an element differed by 0.01 e in the median, and by about 0.3 e at most, in perchlorates, where our DFT code's match a calculation with all the electrons."}, "notes": ["Sites are numbered by element in the order of the structure's list, and are given only where an element's atoms differ by 0.05 e or more.", "A Bader charge is not an oxidation state: in a salt it's usually smaller, and in an alloy it also counts how the atoms share the space.", "Our own script averages the atoms' charges, and gives any maximum of the density on a bond between two like atoms of a non-metal or metalloid to those atoms.", "Electrons between the atoms, as in an electride, count as an atom's unless the density has a maximum there.", "The values leave out spin–orbit coupling.", "The remaining notes are on the crystal's structure and ground state.", "A real form can lie above another if it is made at high pressure or temperature. DFT can also misrank two forms, as r²SCAN puts rutile above anatase, and hcp Co above bcc.", "r²SCAN puts grey tin, the reference for Sn, about 0.1 eV per atom too far below white tin, the metal (against the real difference in Mehl et al., arXiv:2010.07168). So a metal's formation energy can be about 0.1 eV too high for each Sn atom, as our fit to measured intermetallics also finds, with a wide scatter. That changes its energy above the hull only where elemental Sn is a competing phase.", "r²SCAN can choose the wrong magnetic order in a metal."], "caution": "The crystal's structure or ground state is in some doubt; see the notes after the results.", "structure": {"origin_choice": 2, "cell": {"a": 4.382, "c": 10.632}, "sites": [["Gd", "2c", 0.25, 0.25, 0.2373], ["Cu", "2a", 0.75, 0.25, 0], ["Cu", "2c", 0.25, 0.25, 0.6376], ["Sn", "2b", 0.75, 0.25, 0.5], ["Sn", "2c", 0.25, 0.25, 0.8717]], "relaxed_in": "r²SCAN", "starting_structure": "a calculated one from the Materials Project"}, "values": {"mean_charges_e": {"Gd": 1.57, "Cu": -0.45, "Sn": -0.34}, "charges_of_unlike_sites_e": {"Cu1": -0.37, "Cu2": -0.53, "Sn1": -0.19, "Sn2": -0.48}, "mean_basin_volumes_Å3": {"Gd": 19.7, "Cu": 16.7, "Sn": 24.5}}, "ground_state": {"method": "r²SCAN", "program": "our DFT code", "energy_above_hull_meV_per_atom": 20, "magnetic_order": "antiferromagnetic"}, "notes_on_the_results": {"notes": ["The remaining notes are on the crystal's structure and ground state.", "Another structure of this formula, one built by analogy with a form of GdCu₂Ge₂, in space group C2/m, lies 18 meV per atom below the crystal."]}, "run_times": {"this_property": ["Our DFT code, r²SCAN single point with Bader charges (10 atoms, 432 k-points, spin-polarised): 80 s on 16 vCPUs (AMD EPYC)."]}}